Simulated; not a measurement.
{"formula": "Ra2MnZrO6", "space_group": "Fm-3m", "property": "effective masses", "method": {"name": "r²SCAN+U without spin–orbit coupling or phonons, as the bare bands' conductivity masses, averaged over each edge's carriers at 300 K", "program": "The DFT code and BoltzTraP2 26.3.1"}, "notes": ["The distance to the next band is the least at one k-point, among the states within 0.1 eV of the edge.", "The masses are averaged over magnetic domains.", "Spin–orbit coupling on its heavy atoms can change the masses markedly.", "The moments are held in their order, which a real crystal may have lost at 300 K. Another order, even of nearly the same energy, can halve or double a heavy mass.", "These masses can depend strongly on the U, and with the same U two codes differed by a quarter in one of our tests. Real carriers in such a crystal may hop as small polarons, which are left out.", "The remaining notes are on the crystal's structure and ground state.", "Nearly all the compounds of Ra from which the hull is built are copies of like elements' compounds, so a missing competing phase is likelier than usual.", "In our tests on oxides, the gap in r²SCAN with a U missed measured ones by 0.5 eV on average, and was about as often too wide as too narrow.", "With spin–orbit coupling a gap in r²SCAN+U is usually too narrow, so it needn't be nearer the real one than the gap without.", "r²SCAN+U can choose the wrong magnetic order, or give one to a crystal that really has none."], "caution": "Some of these results are doubtful; see the notes after them.", "structure": {"cell": {"a": 8.19}, "sites": [["Ra", "8c", 0.25, 0.25, 0.25], ["Mn", "4a", 0, 0, 0], ["Zr", "4b", 0.5, 0.5, 0.5], ["O", "24e", 0.2402, 0, 0]], "relaxed_in": "r²SCAN+U (U = 1.7 eV on Mn)", "starting_structure": "a guess, made by putting other elements into a known structure and scaling its cell"}, "values": {"electron_mass_mₑ": 1.7, "electron_density_of_states_mass_mₑ": 8.7, "effective_density_of_conduction_states_at_300_K_per_cm3": 6.4e+20, "distance_to_the_next_conduction_band_of_its_spin_eV": 0.0, "hole_mass_mₑ": 3.2, "hole_density_of_states_mass_mₑ": 13, "effective_density_of_valence_states_at_300_K_per_cm3": 1.2e+21, "distance_to_the_next_valence_band_of_its_spin_eV": 0.0}, "ground_state": {"method": "r²SCAN+U", "program": "dft", "energy_above_hull_meV_per_atom": 81, "magnetic_order": "antiferromagnetic"}, "notes_on_the_results": {"notes": ["Three bands of one spin meet at the valence top, to within 5 meV.", "The magnetic cell is twice as large as the crystal's primitive cell. That folds the bands, so the next band can be the same one, brought from another wavevector.", "The remaining notes are on the crystal's structure and ground state.", "In rougher runs, whose k-points may differ, another magnetic order lies only 1.9 meV per Mn above the one that is given, and has a gap in r²SCAN+U that is about 0.5 eV narrower."], "on_the_method": {"known_error": "We have no test on magnets or on bands as narrow as its holes', whose masses depend strongly on the functional and the U, and whose real carriers often hop as small polarons."}}, "run_times": {"this_property": ["r²SCAN+U single point with band energies, 7 runs (20 atoms, 256 k-points, spin-polarised): from 32 s (bands at 28 k-points) to 2.0 min (bands at 320 k-points) on 16 vCPUs (Intel Xeon), summing to 8.1 min.", "BoltzTraP2, band interpolation and Boltzmann transport (20 atoms, 26 bands, 528 irreducible k-points): 21 s on 4 vCPUs (AMD EPYC).", "Together these used 2.2 vCPU-hours."]}}